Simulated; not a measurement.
{"formula": "Ca2TiO4", "space_group": "Pnma", "property": "relaxed structure and formation energy", "method": {"name": "r²SCAN", "program": "dft", "known_error": "On oxides and halides in our tests, it missed measured formation enthalpies by 0.07 eV per atom and volumes by 1% on average. Its competing phases and elements may have used any of our builds. Put on one zero, their energies agreed within 0.13 meV per atom in nine of ten, but about one magnetic run in fifty ended in another state."}, "notes": ["A learned potential took the relaxation's first steps, and DFT finished it. No distortion of lower symmetry was looked for, except any that an order of spins or orbitals brings, so the crystal may be unstable against one.", "The hull is built from a list of measured and predicted phases of these elements, in the same method. Most of those were relaxed by a learned potential and then loosely by DFT, which in a few left the potential's cell as it was.", "In our tests the cohesive energies of 22 transition metals missed by 0.4 eV per atom on average, and a compound carries its elements' errors in proportion.", "A label such as Ca1 counts that element's sites, in the structure's order.", "The formation energy is relative to fcc Ca, ω-Ti (lower in r²SCAN than its usual form) and O₂ molecules.", "In a wide-gap oxide of Ti, V, Nb, Ta, Mo or W, the gap in r²SCAN is typically 0 to 15% below the measured edge of absorption, by our tests."], "structure": {"cell": {"a": 11.356, "b": 6.754, "c": 5.39}, "sites": [["Ca", "4a", 0, 0, 0], ["Ca", "4c", 0.2223, 0.25, 0.4929], ["Ti", "4c", 0.4038, 0.25, 0.9351], ["O", "4c", 0.0479, 0.25, 0.7152], ["O", "4c", 0.4071, 0.25, 0.2755], ["O", "8d", 0.1633, 0.5397, 0.2802]], "relaxed_in": "r²SCAN", "before_relaxation": {"source": "a guess, made by putting other elements into another crystal's structure, and relaxing or resizing it with learned potentials", "space_group": "Pnma", "cell": {"a": 11.384, "b": 6.766, "c": 5.39}, "sites": [["Ca", "4a", 0, 0, 0], ["Ca", "4c", 0.2226, 0.25, 0.4936], ["Ti", "4c", 0.404, 0.25, 0.9357], ["O", "4c", 0.0477, 0.25, 0.7148], ["O", "4c", 0.4066, 0.25, 0.276], ["O", "8d", 0.1632, 0.5401, 0.2817]]}}, "values": {"formation_energy_eV_per_atom": -3.386, "energy_above_hull_meV_per_atom": 0, "cohesive_energy_eV_per_atom": 6.27, "band_gap_eV": 4.76, "gap_is_direct": false, "least_direct_gap_eV": 4.92, "density_g_per_cm3": 3.08, "volume_Å3_per_atom": 14.77, "magnetic_order": "none", "dimensions_of_bonding": 3, "is_polar": false, "nearest_neighbours_Å": {"Ti–O": 1.82, "Ca–O": 2.31}, "neighbours": {"Ca1": "6 O (2 at 2.33, 2 at 2.35 and 2 at 2.41 Å) [CaO₆ octahedron, angles 72 to 108°]", "Ca2": "6 O at 2.31 to 2.47 Å [CaO₆ octahedron, angles 70 to 112°]", "Ti": "4 O (2 at 1.82 and 2 at 1.83 Å) [TiO₄ tetrahedron, angles 100 to 118°]", "O1": "1 Ti at 1.83 Å and 3 Ca (1 at 2.31 and 2 at 2.35 Å)", "O2": "1 Ti at 1.83 Å and 3 Ca (2 at 2.33 and 1 at 2.40 Å)", "O3": "1 Ti at 1.82 Å and 3 Ca (1 at 2.36, 1 at 2.41 and 1 at 2.47 Å)"}, "shortest_distances_of_other_pairs_Å": {"Ca–Ti": 3.09, "Ca–Ca": 3.38}, "lowest_mixture_of_other_formulas": [{"formula": "CaTiO3", "space_group": "Pnma", "share_of_atoms": 0.714, "formation_energy_eV_per_atom": -3.447, "structure_is_from": "the Materials Project"}, {"formula": "CaO", "space_group": "Fm-3m", "share_of_atoms": 0.286, "formation_energy_eV_per_atom": -3.219, "structure_is_from": "the Materials Project"}], "energy_above_that_mixture_meV_per_atom": -4}, "notes_on_the_results": {"notes": ["Through its 6 O, Ca1 shares edges with 4 Ca and 2 Ti, and corners with 4 Ca (Ca–O–Ca 115 to 122°) and 2 Ti. Through its 6 O, Ca2 shares edges with 2 Ca and 1 Ti, and corners with 8 Ca (Ca–O–Ca 115 to 129°) and 4 Ti. Through its 4 O, Ti shares edges with 3 Ca, and corners with 6 Ca.", "Another structure of this formula, one built by analogy in space group Pbca, lies 23 meV per atom above the crystal.", "The relaxed crystal is itself among the listed phases, one built by analogy with a form of Ca₂GeO₄.", "No moments survive from a start with parallel spins.", "The band gap is indirect, from the zone-boundary point k = (0.5, 0, 0.5) to Γ. The least direct gap lies at Γ. Here k is in the reciprocal axes of the conventional cell."]}, "run_times": {"relaxation_and_ground_state": ["The learned potential PET-MAD, first guess at the structure, which DFT may not use (28 atoms): 16 s on 4 vCPUs (Intel Xeon).", "r²SCAN single point (28 atoms, 24 k-points, spin-polarised): 22 s on 4 vCPUs (AMD EPYC).", "r²SCAN single point (28 atoms, 108 k-points): 12 s on 16 vCPUs (AMD EPYC).", "r²SCAN relaxation (28 atoms, 24 k-points, 5 steps): 9 s on 16 vCPUs (AMD EPYC).", "r²SCAN single point with band energies, 2 runs (28 atoms, 24 k-points): 12 s (bands at 16 k-points) and 13 s (bands at 61 k-points) on 16 vCPUs (AMD EPYC).", "Together these used 15 vCPU-minutes."]}}